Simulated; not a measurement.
{"material": "amorphous Al₀.₉Ta₀.₁O₁.₆ on InGaSb₂", "family": "amorphous insulators on silicon, germanium and other cubic channels", "design": {"channel": "InGaSb2", "host": "Al", "guest": "Ta", "share": 0.1, "nitrogen": 0}, "what": "one periodic stack of amorphous Al₀.₉Ta₀.₁O₁.₆ and InGaSb₂(001), with two interfaces", "formula": "Al67Ga24In24Ta7O130Sb40", "method": "A stack is periodic, with two abrupt interfaces on InGaSb₂(001), and has no native oxide, interlayer, hydrogen or fixed charge. Both of the channel's faces end in Ga and In. The insulator has just enough extra anions to take the electrons of the faces' cut bonds. The channel is an unstrained, ordered cell of eight atoms, and not a random alloy. The insulator was melted and quenched between the faces by the learned potential PET-MAD, with every mass set to 25 u, under restraints that keep the channel whole, its back bonds free of anions, the anions apart and the film unpolarised. Then r²SCAN relaxed it for up to about eight steps at one k-point, with the channel's inner planes held, and lined up the two sides by the potentials at their atoms. The insulator's edges are medians over 6 cells of the glass alone, which PET-MAD quenched and r²SCAN relaxed. They are from PBE0 with 1/ε∞ of exact exchange, in one snapshot of PET-MAD's zero-point and 300 K vibrations. The channel's edges are HSE06's at r²SCAN's lattice, with the valence edge raised as spin–orbit coupling raises r²SCAN's. The code is our DFT code, but for the channel's lattice and spin–orbit shift and the glass's ε∞, which are VASP's.", "check_against_measurements": {"summary": "This method failed its check, against internal photoemission from one group on 12 channels and photoemission from seven groups on silicon. Between channels, a change in the insulator's conduction edge over the channel's valence edge was 0.68 eV off (root mean square), where 0.5 was allowed and predicting no change gives 0.70. A change of insulator was 0.69 eV off for electrons, against 0.64, and 0.87 for holes, against 0.92. Without silica, both were about twice as far off as predicting no change. Against internal photoemission, the conduction edges of insulators other than silica lay 0.5 eV too low on silicon, on average, and 0.5 eV too high on germanium. Barriers for holes were 0.7 eV too high on average, and Al₂O₃'s and HfO₂'s on silicon 0.9 to 2.3 eV too high. Nine of the alloy channels weren't compared, SiGe among them. The channel's gap, which the barrier for electrons subtracts, is unchecked, as are the density, the permittivity and the bonds.", "properties": {}}, "caveats": ["The potential feels no long-range field, and it sets where the ions near the interface end up, and so the interface's dipole. Melting eight pairs again in r²SCAN moved their mean barriers by up to 0.7 eV, and the standard errors leave that out.", "A stack has a gap if r²SCAN gives it over 0.3 eV at its one k-point. The others are averaged in, and the mean is unsound if they are the majority.", "By our own rule, a cell is partly crystallised if its cations' strongest Bragg peak is over half a perfect crystal's. Glassy ones have 0.15 to 0.4 of it, and some lie between.", "The hybrid's gaps of these glasses can miss those of real films by about 2 eV either way. Silica's is 9.9 eV against a measured 8.9 (Afanas'ev and Stesmans, 2000)."], "caution": "Some of these results are doubtful; see the notes after them.", "this_stack": {"electron_barrier_ev": 3.229, "hole_barrier_ev": 3.805, "r2scan_gap_at_one_k_point_ev": 1.077}, "mean_of_all_stacks": {"electron_barrier_ev": 3.207, "hole_barrier_ev": 3.828, "percent_with_a_gap": 100.0}, "partly_crystallised": false, "strongest_bragg_peak_of_the_cations": 0.121, "mean_atom_of_the_channel_faces": {"bonds_to_insulator_anions": 2.25, "bonds_to_insulator_cations": 0.5, "bonds_along_the_face": 0.0, "share_with_under_four_bonds": 0.0}, "largest_force_left_ev_angstrom": 0.097, "quench_ps": 13.8, "structure_from_learned_potential": {"lattice_angstrom": [[12.697, 0.0, 0.0], [0.0, 12.697, 0.0], [0.0, 0.0, 33.133]], "sites_fractional": [["Ga", 0.9755, 0.0613, 0.4842], ["In", 0.2186, 0.2059, 0.477], ["Ga", 0.0286, 0.4891, 0.4665], ["In", 0.212, 0.724, 0.4631], ["Ga", 0.5437, 0.0285, 0.4766], ["In", 0.7222, 0.2681, 0.4975], ["Ga", 0.5393, 0.5477, 0.4764], ["In", 0.7636, 0.7449, 0.4878], ["Sb", 0.1284, 0.3539, 0.4226], ["Sb", 0.3913, 0.1233, 0.4313], ["Sb", 0.0914, 0.8855, 0.4323], ["Sb", 0.393, 0.6353, 0.4288], ["Sb", 0.62, 0.3841, 0.435], ["Sb", 0.8581, 0.1589, 0.4333], ["Sb", 0.6415, 0.8792, 0.4334], ["Sb", 0.8885, 0.6218, 0.434], ["Ga", 0.9951, 0.2456, 0.3805], ["In", 0.2471, 0.9949, 0.3856], ["Ga", 0.9998, 0.7499, 0.3835], ["In", 0.258, 0.5028, 0.383], ["Ga", 0.4976, 0.2534, 0.3841], ["In", 0.758, 0.0064, 0.3829], ["Ga", 0.5111, 0.7609, 0.3838], ["In", 0.7532, 0.5035, 0.3842], ["Sb", 0.1164, 0.125, 0.3353], ["Sb", 0.3836, 0.375, 0.3353], ["Sb", 0.1164, 0.625, 0.3353], ["Sb", 0.3836, 0.875, 0.3353], ["Sb", 0.6164, 0.125, 0.3353], ["Sb", 0.8836, 0.375, 0.3353], ["Sb", 0.6164, 0.625, 0.3353], ["Sb", 0.8836, 0.875, 0.3353], ["Ga", 0.0, 0.0, 0.2874], ["In", 0.25, 0.25, 0.2874], ["Ga", 0.0, 0.5, 0.2874], ["In", 0.25, 0.75, 0.2874], ["Ga", 0.5, 0.0, 0.2874], ["In", 0.75, 0.25, 0.2874], ["Ga", 0.5, 0.5, 0.2874], ["In", 0.75, 0.75, 0.2874], ["Sb", 0.1164, 0.375, 0.2395], ["Sb", 0.3836, 0.125, 0.2395], ["Sb", 0.1164, 0.875, 0.2395], ["Sb", 0.3836, 0.625, 0.2395], ["Sb", 0.6164, 0.375, 0.2395], ["Sb", 0.8836, 0.125, 0.2395], ["Sb", 0.6164, 0.875, 0.2395], ["Sb", 0.8836, 0.625, 0.2395], ["Ga", 0.0, 0.25, 0.1916], ["In", 0.25, 0.0, 0.1916], ["Ga", 0.0, 0.75, 0.1916], ["In", 0.25, 0.5, 0.1916], ["Ga", 0.5, 0.25, 0.1916], ["In", 0.75, 0.0, 0.1916], ["Ga", 0.5, 0.75, 0.1916], ["In", 0.75, 0.5, 0.1916], ["Sb", 0.1164, 0.125, 0.1437], ["Sb", 0.3836, 0.375, 0.1437], ["Sb", 0.1164, 0.625, 0.1437], ["Sb", 0.3836, 0.875, 0.1437], ["Sb", 0.6164, 0.125, 0.1437], ["Sb", 0.8836, 0.375, 0.1437], ["Sb", 0.6164, 0.625, 0.1437], ["Sb", 0.8836, 0.875, 0.1437], ["Ga", 0.0082, 0.9997, 0.0926], ["In", 0.2455, 0.2525, 0.0944], ["Ga", 0.0124, 0.4884, 0.0982], ["In", 0.2546, 0.7503, 0.0952], ["Ga", 0.4972, 0.0056, 0.094], ["In", 0.7548, 0.2417, 0.0922], ["Ga", 0.501, 0.5027, 0.0969], ["In", 0.7485, 0.7526, 0.0971], ["Sb", 0.1009, 0.36, 0.0456], ["Sb", 0.3874, 0.1416, 0.0421], ["Sb", 0.1397, 0.8848, 0.045], ["Sb", 0.4007, 0.6356, 0.0481], ["Sb", 0.621, 0.3871, 0.0492], ["Sb", 0.8854, 0.1141, 0.0395], ["Sb", 0.6196, 0.8799, 0.0482], ["Sb", 0.8935, 0.6207, 0.0581], ["Ga", 0.8966, 0.2636, 0.9815], ["In", 0.2507, 0.0323, 0.9886], ["Ga", 0.0096, 0.7442, 0.0133], ["In", 0.2607, 0.4867, 0.0185], ["Ga", 0.4769, 0.3107, 0.9998], ["In", 0.7907, 0.9341, 0.9959], ["Ga", 0.5451, 0.7359, 0.998], ["In", 0.7453, 0.5317, 0.0061], ["O", 0.4076, 0.6153, 0.6904], ["O", 0.4874, 0.4057, 0.6062], ["O", 0.868, 0.5232, 0.5652], ["O", 0.06, 0.3888, 0.7607], ["O", 0.6243, 0.3215, 0.5468], ["Al", 0.0511, 0.7592, 0.6472], ["O", 0.0887, 0.0401, 0.8234], ["O", 0.7382, 0.4882, 0.7127], ["Al", 0.4817, 0.3788, 0.7911], ["Ta", 0.4696, 0.7682, 0.6992], ["Al", 0.5199, 0.8408, 0.5957], ["O", 0.1452, 0.6545, 0.6583], ["O", 0.3908, 0.4185, 0.9812], ["O", 0.926, 0.5143, 0.792], ["O", 0.4036, 0.9275, 0.5988], ["O", 0.0015, 0.2749, 0.943], ["O", 0.1511, 0.3308, 0.9006], ["O", 0.8183, 0.1442, 0.7134], ["O", 0.4355, 0.5986, 0.9126], ["O", 0.3211, 0.5468, 0.8318], ["Al", 0.4906, 0.9497, 0.8479], ["O", 0.2118, 0.2929, 0.5351], ["O", 0.0549, 0.6979, 0.9606], ["O", 0.0022, 0.3008, 0.8434], ["Al", 0.3975, 0.0722, 0.6201], ["Al", 0.4893, 0.046, 0.7029], ["Al", 0.6351, 0.0458, 0.6222], ["O", 0.6611, 0.6619, 0.9821], ["O", 0.5369, 0.7763, 0.6435], ["Al", 0.9534, 0.7021, 0.7276], ["Al", 0.8943, 0.4811, 0.9419], ["O", 0.054, 0.0878, 0.6432], ["O", 0.3302, 0.7946, 0.6685], ["O", 0.1262, 0.4199, 0.678], ["O", 0.6074, 0.3658, 0.7646], ["O", 0.2594, 0.6913, 0.5231], ["O", 0.0164, 0.9202, 0.7717], ["O", 0.7976, 0.6545, 0.8356], ["Al", 0.7511, 0.8472, 0.5857], ["O", 0.4366, 0.2842, 0.5405], ["O", 0.6681, 0.4817, 0.8954], ["O", 0.5089, 0.5268, 0.5342], ["O", 0.2654, 0.0247, 0.6385], ["O", 0.3514, 0.5789, 0.6191], ["Al", 0.2803, 0.6786, 0.6419], ["O", 0.2485, 0.5343, 0.7491], ["O", 0.3158, 0.1858, 0.6073], ["O", 0.9179, 0.08, 0.5362], ["Al", 0.5999, 0.8947, 0.9276], ["Al", 0.6608, 0.695, 0.6331], ["O", 0.305, 0.2033, 0.857], ["Al", 0.0586, 0.284, 0.7252], ["O", 0.5223, 0.6371, 0.8495], ["O", 0.6677, 0.8203, 0.7851], ["Al", 0.014, 0.3627, 0.8979], ["O", 0.7208, 0.8483, 0.9469], ["O", 0.2792, 0.2033, 0.9313], ["Al", 0.3182, 0.8125, 0.7907], ["O", 0.6052, 0.709, 0.7132], ["Al", 0.5249, 0.7138, 0.8984], ["Al", 0.2843, 0.3055, 0.8933], ["Al", 0.3393, 0.2077, 0.8054], ["O", 0.561, 0.4517, 0.6887], ["O", 0.9786, 0.2703, 0.6792], ["Al", 0.1809, 0.1377, 0.6208], ["Al", 0.3716, 0.5906, 0.7415], ["Al", 0.0567, 0.5463, 0.7677], ["O", 0.9268, 0.9946, 0.6821], ["Al", 0.202, 0.6191, 0.8424], ["Al", 0.9138, 0.1416, 0.6702], ["O", 0.3758, 0.1164, 0.7062], ["O", 0.9992, 0.1805, 0.7555], ["Al", 0.0666, 0.9841, 0.6808], ["O", 0.8323, 0.8042, 0.5438], ["O", 0.2161, 0.734, 0.815], ["O", 0.9125, 0.8267, 0.9842], ["O", 0.5987, 0.0782, 0.7341], ["Al", 0.3112, 0.7824, 0.5556], ["O", 0.1576, 0.274, 0.6323], ["Al", 0.9738, 0.7992, 0.9361], ["O", 0.955, 0.7783, 0.6843], ["Ta", 0.9655, 0.0421, 0.5867], ["O", 0.4781, 0.2135, 0.7949], ["O", 0.7239, 0.0185, 0.6612], ["O", 0.4418, 0.0477, 0.8798], ["Al", 0.8124, 0.595, 0.7868], ["O", 0.853, 0.3116, 0.777], ["O", 0.633, 0.9302, 0.5902], ["O", 0.6185, 0.6619, 0.4989], ["O", 0.8724, 0.7504, 0.9052], ["O", 0.644, 0.7302, 0.5789], ["Al", 0.7191, 0.3347, 0.7916], ["O", 0.2957, 0.1007, 0.5309], ["O", 0.7786, 0.5946, 0.6384], ["Al", 0.1741, 0.0133, 0.537], ["O", 0.2457, 0.7725, 0.6023], ["Ta", 0.4437, 0.4903, 0.6487], ["O", 0.4758, 0.9427, 0.5109], ["O", 0.0266, 0.49, 0.9267], ["O", 0.0424, 0.7069, 0.5274], ["O", 0.0003, 0.8156, 0.8362], ["Al", 0.7098, 0.7746, 0.7398], ["O", 0.0447, 0.6949, 0.7684], ["O", 0.2373, 0.5453, 0.9586], ["Al", 0.8237, 0.9018, 0.6639], ["Al", 0.7131, 0.9334, 0.806], ["O", 0.1322, 0.5177, 0.8136], ["Al", 0.5529, 0.6617, 0.5466], ["Al", 0.0722, 0.5428, 0.6742], ["O", 0.0783, 0.1301, 0.8923], ["O", 0.7782, 0.0189, 0.7696], ["O", 0.8241, 0.293, 0.5494], ["O", 0.2485, 0.998, 0.921], ["Al", 0.3251, 0.0972, 0.8961], ["Al", 0.511, 0.3973, 0.5552], ["Al", 0.1157, 0.3854, 0.5503], ["Al", 0.7448, 0.3737, 0.8811], ["Al", 0.973, 0.7892, 0.5576], ["O", 0.1177, 0.071, 0.4927], ["O", 0.6884, 0.2479, 0.886], ["O", 0.8255, 0.9004, 0.836], ["O", 0.6634, 0.6793, 0.8963], ["O", 0.5108, 0.7926, 0.9476], ["Al", 0.3209, 0.2241, 0.5568], ["O", 0.6754, 0.5625, 0.7849], ["O", 0.3341, 0.3495, 0.7951], ["O", 0.5895, 0.572, 0.6332], ["Al", 0.1383, 0.0066, 0.7742], ["O", 0.4694, 0.5031, 0.7595], ["O", 0.1603, 0.6391, 0.8894], ["O", 0.0286, 0.9102, 0.9171], ["O", 0.0077, 0.4054, 0.5128], ["O", 0.661, 0.1598, 0.5924], ["Al", 0.8711, 0.7718, 0.8529], ["O", 0.1236, 0.8776, 0.6531], ["Al", 0.752, 0.7068, 0.9369], ["Al", 0.2316, 0.3324, 0.6722], ["Al", 0.3904, 0.9961, 0.5449], ["Ta", 0.8557, 0.1547, 0.7714], ["O", 0.1936, 0.2488, 0.7126], ["O", 0.5144, 0.0632, 0.6499], ["O", 0.8717, 0.395, 0.8997], ["O", 0.4698, 0.0955, 0.572], ["Al", 0.5871, 0.1264, 0.7864], ["O", 0.0036, 0.5721, 0.7172], ["O", 0.147, 0.0362, 0.7194], ["Al", 0.2557, 0.4656, 0.7945], ["O", 0.5529, 0.854, 0.8798], ["O", 0.4508, 0.7527, 0.5603], ["Ta", 0.6967, 0.4748, 0.6595], ["Ta", 0.657, 0.5685, 0.8494], ["O", 0.5393, 0.2485, 0.9552], ["O", 0.4036, 0.8867, 0.8174], ["O", 0.3509, 0.3934, 0.6717], ["Al", 0.9122, 0.4001, 0.5529], ["Al", 0.2535, 0.1279, 0.7256], ["Al", 0.1086, 0.0138, 0.9207], ["O", 0.9801, 0.4981, 0.6384], ["Al", 0.1431, 0.6146, 0.5309], ["O", 0.8258, 0.6915, 0.7481], ["O", 0.9074, 0.0987, 0.8233], ["Al", 0.036, 0.3547, 0.6389], ["O", 0.8577, 0.4037, 0.9841], ["Al", 0.1267, 0.2123, 0.9338], ["Al", 0.4311, 0.5225, 0.8631], ["O", 0.2086, 0.8873, 0.7741], ["O", 0.1176, 0.0935, 0.5751], ["O", 0.3603, 0.4192, 0.8959], ["Ta", 0.6504, 0.1762, 0.9328], ["O", 0.1423, 0.5733, 0.4784], ["O", 0.2533, 0.1219, 0.7787], ["O", 0.8733, 0.1589, 0.6172], ["O", 0.6121, 0.1375, 0.5057], ["Al", 0.2637, 0.8859, 0.6355], ["O", 0.0129, 0.3462, 0.5854], ["Al", 0.0289, 0.1552, 0.8437], ["O", 0.1546, 0.5097, 0.5629], ["O", 0.2697, 0.9108, 0.5396], ["O", 0.5234, 0.442, 0.8367], ["O", 0.7562, 0.8829, 0.7116], ["O", 0.7572, 0.7981, 0.6363], ["O", 0.8643, 0.9388, 0.6054], ["O", 0.7071, 0.1968, 0.7936], ["O", 0.5989, 0.0135, 0.8191], ["O", 0.7689, 0.1982, 0.9627], ["Al", 0.0977, 0.8034, 0.7947], ["Al", 0.559, 0.1913, 0.5522], ["Al", 0.1211, 0.5924, 0.9344], ["Al", 0.3606, 0.5028, 0.9392], ["Al", 0.6079, 0.4941, 0.7415], ["Al", 0.9004, 0.5855, 0.6095], ["O", 0.7458, 0.419, 0.8313], ["O", 0.6224, 0.0314, 0.9338], ["O", 0.8251, 0.5925, 0.9524], ["O", 0.9719, 0.7145, 0.6055], ["O", 0.7453, 0.3541, 0.6321], ["Al", 0.9587, 0.9518, 0.8196], ["O", 0.1114, 0.0976, 0.9662], ["Al", 0.7696, 0.2477, 0.5968], ["O", 0.0378, 0.9171, 0.5613], ["Al", 0.9622, 0.3787, 0.7993], ["Al", 0.7272, 0.0248, 0.7168], ["O", 0.3857, 0.7311, 0.7519], ["O", 0.4789, 0.9089, 0.7108]]}, "structure_after_r2scan": {"lattice_angstrom": [[12.697, 0.0, 0.0], [0.0, 12.697, 0.0], [0.0, 0.0, 33.133]], "sites_fractional": [["Ga", 0.9782, 0.0424, 0.4812], ["In", 0.2156, 0.2173, 0.4732], ["Ga", 0.019, 0.4873, 0.4682], ["In", 0.2101, 0.718, 0.4651], ["Ga", 0.5395, 0.0242, 0.4738], ["In", 0.7143, 0.2578, 0.4977], ["Ga", 0.5305, 0.5378, 0.4769], ["In", 0.7465, 0.7379, 0.4881], ["Sb", 0.1192, 0.3598, 0.421], ["Sb", 0.3886, 0.1277, 0.4307], ["Sb", 0.0893, 0.8789, 0.433], ["Sb", 0.3903, 0.6355, 0.4296], ["Sb", 0.6176, 0.3798, 0.4358], ["Sb", 0.8593, 0.1549, 0.4348], ["Sb", 0.6397, 0.8771, 0.4323], ["Sb", 0.8813, 0.6212, 0.4361], ["Ga", 0.991, 0.2419, 0.3803], ["In", 0.2457, 0.9946, 0.3865], ["Ga", 0.9938, 0.7463, 0.3836], ["In", 0.2578, 0.5029, 0.3831], ["Ga", 0.4979, 0.253, 0.3833], ["In", 0.7592, 0.007, 0.3831], ["Ga", 0.5095, 0.7598, 0.3834], ["In", 0.751, 0.5011, 0.3848], ["Sb", 0.1164, 0.125, 0.3353], ["Sb", 0.3836, 0.375, 0.3353], ["Sb", 0.1164, 0.625, 0.3353], ["Sb", 0.3836, 0.875, 0.3353], ["Sb", 0.6164, 0.125, 0.3353], ["Sb", 0.8836, 0.375, 0.3353], ["Sb", 0.6164, 0.625, 0.3353], ["Sb", 0.8836, 0.875, 0.3353], ["Ga", 0.0, 0.0, 0.2874], ["In", 0.25, 0.25, 0.2874], ["Ga", 0.0, 0.5, 0.2874], ["In", 0.25, 0.75, 0.2874], ["Ga", 0.5, 0.0, 0.2874], ["In", 0.75, 0.25, 0.2874], ["Ga", 0.5, 0.5, 0.2874], ["In", 0.75, 0.75, 0.2874], ["Sb", 0.1164, 0.375, 0.2395], ["Sb", 0.3836, 0.125, 0.2395], ["Sb", 0.1164, 0.875, 0.2395], ["Sb", 0.3836, 0.625, 0.2395], ["Sb", 0.6164, 0.375, 0.2395], ["Sb", 0.8836, 0.125, 0.2395], ["Sb", 0.6164, 0.875, 0.2395], ["Sb", 0.8836, 0.625, 0.2395], ["Ga", 0.0, 0.25, 0.1916], ["In", 0.25, 0.0, 0.1916], ["Ga", 0.0, 0.75, 0.1916], ["In", 0.25, 0.5, 0.1916], ["Ga", 0.5, 0.25, 0.1916], ["In", 0.75, 0.0, 0.1916], ["Ga", 0.5, 0.75, 0.1916], ["In", 0.75, 0.5, 0.1916], ["Sb", 0.1164, 0.125, 0.1437], ["Sb", 0.3836, 0.375, 0.1437], ["Sb", 0.1164, 0.625, 0.1437], ["Sb", 0.3836, 0.875, 0.1437], ["Sb", 0.6164, 0.125, 0.1437], ["Sb", 0.8836, 0.375, 0.1437], ["Sb", 0.6164, 0.625, 0.1437], ["Sb", 0.8836, 0.875, 0.1437], ["Ga", 0.0055, 0.9991, 0.0928], ["In", 0.243, 0.2529, 0.0943], ["Ga", 0.0102, 0.4887, 0.0984], ["In", 0.2524, 0.7517, 0.0954], ["Ga", 0.4954, 0.0062, 0.0941], ["In", 0.753, 0.2396, 0.0921], ["Ga", 0.4995, 0.5012, 0.0974], ["In", 0.7464, 0.7541, 0.0971], ["Sb", 0.0882, 0.3518, 0.0459], ["Sb", 0.3766, 0.1323, 0.0415], ["Sb", 0.127, 0.8753, 0.0441], ["Sb", 0.39, 0.6268, 0.0485], ["Sb", 0.6096, 0.3771, 0.0493], ["Sb", 0.874, 0.1026, 0.0398], ["Sb", 0.6064, 0.8712, 0.0477], ["Sb", 0.8831, 0.6132, 0.058], ["Ga", 0.8767, 0.2485, 0.982], ["In", 0.2333, 0.0221, 0.9899], ["Ga", 0.9951, 0.7349, 0.012], ["In", 0.2487, 0.4776, 0.0197], ["Ga", 0.4623, 0.2989, 0.0006], ["In", 0.7729, 0.9201, 0.9945], ["Ga", 0.5293, 0.7219, 0.9984], ["In", 0.7332, 0.5209, 0.0074], ["O", 0.4056, 0.5926, 0.6942], ["O", 0.4751, 0.3955, 0.6074], ["O", 0.8458, 0.4954, 0.5663], ["O", 0.0305, 0.37, 0.7598], ["O", 0.6191, 0.3088, 0.5488], ["Al", 0.0177, 0.7428, 0.6469], ["O", 0.0635, 0.0195, 0.8242], ["O", 0.7153, 0.4646, 0.7152], ["Al", 0.4581, 0.3573, 0.7933], ["Ta", 0.4434, 0.7503, 0.6982], ["Al", 0.504, 0.8208, 0.5936], ["O", 0.1129, 0.6358, 0.6545], ["O", 0.3759, 0.4067, 0.982], ["O", 0.9003, 0.4954, 0.7917], ["O", 0.3895, 0.9091, 0.59], ["O", 0.9795, 0.2566, 0.9426], ["O", 0.1298, 0.3132, 0.9008], ["O", 0.7893, 0.1304, 0.7166], ["O", 0.4135, 0.5824, 0.9128], ["O", 0.2978, 0.5283, 0.8316], ["Al", 0.4651, 0.9297, 0.8484], ["O", 0.2061, 0.2861, 0.535], ["O", 0.0365, 0.6836, 0.9596], ["O", 0.9803, 0.2815, 0.8436], ["Al", 0.3814, 0.0442, 0.6161], ["Al", 0.4622, 0.0283, 0.7028], ["Al", 0.6138, 0.0305, 0.6221], ["O", 0.6458, 0.6486, 0.983], ["O", 0.5011, 0.7637, 0.643], ["Al", 0.9289, 0.6835, 0.7267], ["Al", 0.8752, 0.4654, 0.9419], ["O", 0.0443, 0.0506, 0.638], ["O", 0.3008, 0.7649, 0.6708], ["O", 0.111, 0.4021, 0.6734], ["O", 0.5834, 0.3406, 0.7671], ["O", 0.2382, 0.6942, 0.5265], ["O", 0.9915, 0.9019, 0.7718], ["O", 0.7733, 0.6346, 0.8349], ["Al", 0.7264, 0.8268, 0.5889], ["O", 0.4315, 0.2724, 0.5428], ["O", 0.6469, 0.464, 0.897], ["O", 0.5004, 0.5123, 0.5344], ["O", 0.255, 0.9975, 0.6393], ["O", 0.3254, 0.5593, 0.6239], ["Al", 0.2454, 0.6607, 0.6378], ["O", 0.2329, 0.5132, 0.748], ["O", 0.2986, 0.1564, 0.6035], ["O", 0.9261, 0.031, 0.5341], ["Al", 0.5804, 0.8775, 0.9273], ["Al", 0.6312, 0.683, 0.6438], ["O", 0.2833, 0.185, 0.8585], ["Al", 0.033, 0.259, 0.7276], ["O", 0.4995, 0.6183, 0.8498], ["O", 0.6405, 0.8, 0.7822], ["Al", 0.9932, 0.3456, 0.8983], ["O", 0.702, 0.8314, 0.9459], ["O", 0.2587, 0.1874, 0.9326], ["Al", 0.2934, 0.7939, 0.7904], ["O", 0.596, 0.7007, 0.7035], ["Al", 0.5033, 0.6961, 0.8987], ["Al", 0.2628, 0.2886, 0.8943], ["Al", 0.315, 0.1884, 0.8068], ["O", 0.5395, 0.4231, 0.6906], ["O", 0.9596, 0.2443, 0.6807], ["Al", 0.1673, 0.1077, 0.6184], ["Al", 0.3556, 0.571, 0.7433], ["Al", 0.0289, 0.5268, 0.7668], ["O", 0.9029, 0.987, 0.682], ["Al", 0.1782, 0.6001, 0.8413], ["Al", 0.8751, 0.1283, 0.6717], ["O", 0.3516, 0.1019, 0.7087], ["O", 0.974, 0.1601, 0.7592], ["Al", 0.0407, 0.9686, 0.6822], ["O", 0.8072, 0.7817, 0.5469], ["O", 0.1913, 0.7147, 0.8138], ["O", 0.8957, 0.8145, 0.983], ["O", 0.5708, 0.0595, 0.7351], ["Al", 0.2985, 0.7875, 0.5572], ["O", 0.1413, 0.2393, 0.6358], ["Al", 0.9538, 0.7826, 0.9347], ["O", 0.9259, 0.7646, 0.6849], ["Ta", 0.954, 0.0057, 0.5884], ["O", 0.4534, 0.1927, 0.797], ["O", 0.6993, 0.0096, 0.6631], ["O", 0.4196, 0.029, 0.8803], ["Al", 0.786, 0.5757, 0.7859], ["O", 0.8272, 0.2905, 0.78], ["O", 0.6124, 0.9142, 0.5913], ["O", 0.6065, 0.6524, 0.5004], ["O", 0.8514, 0.7325, 0.9046], ["O", 0.6193, 0.715, 0.5832], ["Al", 0.6942, 0.3128, 0.7946], ["O", 0.301, 0.0984, 0.5251], ["O", 0.7551, 0.5734, 0.6421], ["Al", 0.1831, 0.0229, 0.529], ["O", 0.2251, 0.7668, 0.6026], ["Ta", 0.4233, 0.4716, 0.6512], ["O", 0.4728, 0.9321, 0.5059], ["O", 0.0074, 0.473, 0.9269], ["O", 0.016, 0.6835, 0.5295], ["O", 0.9761, 0.7944, 0.8356], ["Al", 0.6905, 0.7599, 0.7372], ["O", 0.0189, 0.6756, 0.7677], ["O", 0.2175, 0.5298, 0.9592], ["Al", 0.7972, 0.8926, 0.6639], ["Al", 0.6856, 0.9097, 0.8059], ["O", 0.1094, 0.4999, 0.8115], ["Al", 0.538, 0.6473, 0.5475], ["Al", 0.0463, 0.5203, 0.6718], ["O", 0.0596, 0.112, 0.8927], ["O", 0.751, 0.0005, 0.7714], ["O", 0.8181, 0.2696, 0.5495], ["O", 0.2301, 0.9819, 0.923], ["Al", 0.3048, 0.0806, 0.8974], ["Al", 0.5059, 0.3852, 0.5569], ["Al", 0.1087, 0.3779, 0.5505], ["Al", 0.7235, 0.3563, 0.8828], ["Al", 0.9417, 0.7531, 0.562], ["O", 0.118, 0.0808, 0.4876], ["O", 0.6703, 0.2296, 0.8871], ["O", 0.7995, 0.8776, 0.8351], ["O", 0.6414, 0.6605, 0.8964], ["O", 0.4932, 0.7755, 0.9478], ["Al", 0.3134, 0.2137, 0.5559], ["O", 0.6506, 0.5407, 0.7854], ["O", 0.3105, 0.3299, 0.7967], ["O", 0.5667, 0.5563, 0.6388], ["Al", 0.113, 0.9882, 0.7749], ["O", 0.4487, 0.4798, 0.7618], ["O", 0.1389, 0.619, 0.8885], ["O", 0.0092, 0.8937, 0.9158], ["O", 0.0001, 0.3973, 0.5135], ["O", 0.6459, 0.1445, 0.5936], ["Al", 0.8473, 0.7504, 0.8522], ["O", 0.0984, 0.8538, 0.6604], ["Al", 0.7316, 0.6897, 0.9367], ["Al", 0.2121, 0.3091, 0.6738], ["Al", 0.3887, 0.9857, 0.5398], ["Ta", 0.8293, 0.1339, 0.7747], ["O", 0.1702, 0.2356, 0.7167], ["O", 0.4905, 0.0402, 0.6499], ["O", 0.8515, 0.379, 0.8999], ["O", 0.4631, 0.079, 0.5711], ["Al", 0.5611, 0.1057, 0.7877], ["O", 0.9814, 0.5539, 0.7155], ["O", 0.1212, 0.0235, 0.7203], ["Al", 0.2341, 0.4471, 0.7937], ["O", 0.5309, 0.8356, 0.8797], ["O", 0.4328, 0.7354, 0.5583], ["Ta", 0.6748, 0.4529, 0.6616], ["Ta", 0.6334, 0.5477, 0.8501], ["O", 0.5225, 0.2339, 0.9563], ["O", 0.3764, 0.8671, 0.8186], ["O", 0.3329, 0.3678, 0.6717], ["Al", 0.9039, 0.379, 0.553], ["Al", 0.2292, 0.1128, 0.7276], ["Al", 0.09, 0.9964, 0.9216], ["O", 0.9508, 0.4655, 0.6398], ["Al", 0.1295, 0.6079, 0.5322], ["O", 0.8013, 0.6725, 0.7475], ["O", 0.8821, 0.0772, 0.8262], ["Al", 0.0204, 0.3265, 0.639], ["O", 0.8402, 0.3889, 0.9844], ["Al", 0.1051, 0.1954, 0.9343], ["Al", 0.4076, 0.5057, 0.8635], ["O", 0.1843, 0.8691, 0.7733], ["O", 0.1119, 0.0609, 0.5713], ["O", 0.3384, 0.4025, 0.8965], ["Ta", 0.6307, 0.1585, 0.9338], ["O", 0.1357, 0.5681, 0.4798], ["O", 0.2277, 0.1033, 0.7806], ["O", 0.8564, 0.144, 0.6184], ["O", 0.6048, 0.1293, 0.5057], ["Al", 0.2302, 0.8636, 0.6425], ["O", 0.009, 0.329, 0.5849], ["Al", 0.0059, 0.135, 0.8447], ["O", 0.146, 0.5022, 0.5638], ["O", 0.2606, 0.9081, 0.5323], ["O", 0.5012, 0.4231, 0.8387], ["O", 0.7371, 0.873, 0.7127], ["O", 0.7302, 0.7832, 0.6401], ["O", 0.8289, 0.9276, 0.6076], ["O", 0.6813, 0.1752, 0.7969], ["O", 0.5727, 0.9908, 0.8191], ["O", 0.7483, 0.1815, 0.9642], ["Al", 0.073, 0.7842, 0.7937], ["Al", 0.5503, 0.1787, 0.5528], ["Al", 0.1017, 0.5758, 0.9343], ["Al", 0.3402, 0.4866, 0.9397], ["Al", 0.5853, 0.4658, 0.7427], ["Al", 0.8703, 0.5539, 0.6119], ["O", 0.7213, 0.4007, 0.8329], ["O", 0.601, 0.0137, 0.9349], ["O", 0.8073, 0.5776, 0.9524], ["O", 0.9374, 0.6809, 0.6088], ["O", 0.7281, 0.3353, 0.633], ["Al", 0.9344, 0.9306, 0.8203], ["O", 0.0918, 0.0815, 0.9669], ["Al", 0.7556, 0.2312, 0.597], ["O", 0.0064, 0.8688, 0.581], ["Al", 0.9372, 0.3598, 0.7999], ["Al", 0.7003, 0.0107, 0.7184], ["O", 0.3651, 0.7121, 0.7528], ["O", 0.4472, 0.8909, 0.7113]]}, "definitions": "The barrier for holes is the channel's valence edge less the insulator's, and that for electrons is the insulator's conduction edge less the channel's. By our own rule, the glass's valence edge passes over one filled level for every 20 anions, which in oxides usually puts it 0.2 to 0.7 eV under the highest, and with nitrogen can put it further. Its conduction edge passes over up to as many empty levels that are spread over fewer than ten atoms.", "notes_on_the_results": {"caveats": ["The channel has next to no gap in this calculation, and any that the real one has would lower the barrier for electrons."]}, "run_times": ["r²SCAN and HSE06 on the channel's crystal in our DFT code (8 atoms): 296 s on 16 vCPUs (Intel Xeon).", "melt, quench and vibrations of the glass with PET-MAD, 6 runs (120 atoms): 1,662 to 2,682 s each on 4 vCPUs (AMD EPYC).", "r²SCAN relaxation of the glass in our DFT code, 6 runs (120 atoms): 97 to 299 s each on 16 vCPUs (AMD EPYC, Intel Xeon).", "levels of the glass in our DFT code, once with HSE06 and twice with dielectric-dependent PBE0, 6 runs (120 atoms): 149 to 371 s each on 16 vCPUs (AMD EPYC, Intel Xeon).", "melt and quench of the insulator on the channel with PET-MAD, 10 runs (292 atoms): 1,198 to 2,751 s each on 16 vCPUs (AMD EPYC).", "r²SCAN relaxation of the stack in our DFT code, 10 runs (292 atoms): 301 to 688 s each on 16 vCPUs (AMD EPYC, Intel Xeon)."]}